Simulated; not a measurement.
{"property": "adsorption energy", "adsorbate": "HfCl4", "adsorbate_name": "hafnium tetrachloride", "adsorbate_formula": "Cl4Hf", "surface": "bare CoSi₂(111), ending in a Si–Co–Si trilayer", "series": ["Adsorption of compounds of Hf on bare CoSi₂(111), ending in a Si–Co–Si trilayer, changing the ligands", "Adsorption of the compounds MCl4 on bare CoSi₂(111), ending in a Si–Co–Si trilayer, changing the central atom M", "Adsorption of HfCl4 on bare silicides and aluminides, changing the compound"], "definition": "The energy of the slab with one adsorbate, less those of the relaxed clean slab and the free adsorbate, so that a negative one means binding. It has no zero-point, thermal or spin–orbit term.", "method": "Plane-wave PAW DFT, with a dipole correction and Gaussian smearing of 0.2 eV, extrapolated to none. r²SCAN+rVV10 relaxed the slabs at a cutoff of 570 eV with a shifted 3×3 mesh. rev-vdW-DF2 and vdW-DF2 each relaxed the lowest structure and its references again, with no search of its own (so a looser form may be lower in it) and with the slab scaled to its own lattice, at 510 eV (570 for vdW-DF2). The free adsorbate is in a box, at Γ with 0.01 eV of smearing. The DFT code's cutoffs are the middle of a smooth edge, and its single points have its search for lower electronic states. The slab's runs have no spin.", "slab": "The slab was cut from the bulk crystal, with 3 Si–Co–Si trilayers. The lowest is held at the bulk's places. Its cell has 54 Si and 27 Co, and one adsorbate on one side, which is 0.91 per nm².", "search": "The learned potential PET-MAD with D3 and another learned potential proposed poses from 208 starts and 48 further moves. DFT took a few steps in 13 trials, and went on to relax 7. The search was for the whole molecule, and didn't look for its reactions, whose products may lie much lower. Starts were put in contact, so a barrier may lie between the gas and a structure here.", "known_errors": "This sort of face wasn't checked against measurements. On others r²SCAN+rVV10 mostly bound small adsorbates too strongly, with mean errors of 23% for atoms, radicals and CO on bare metals, 31% for other molecules there and 41% on bare conducting compounds. Against the RPA on its own structures, on Cu, Ru, Mo and TiN, r²SCAN+rVV10 bound molecules more strongly by 0.42 eV on average (44%, in 38 cases), and atoms and radicals by 0.45 eV (12%, in 17). rev-vdW-DF2 did so by 21% and 13%. In 70 random cases, two searches that were at least as thorough as this one differed by over 0.05 eV in five (by up to 1.2 eV, or about 50%), and in a sixth only one of them found a minimum with the molecule whole. So a lower structure is missed in a few per cent or more. In 25 cases, 1.3 to 2 times the area moved the energy by 0.02 eV on average (1%), and 0.19 at most. On ten metallic faces two more held layers moved CO's and O's energies by 0.06 eV on average (2%), and by 0.13 at most.", "adsorption_energy_eV": {"r²SCAN+rVV10": -1.16, "rev-vdW-DF2": -0.89, "vdW-DF2": -0.23}, "agreement": "The 3 functionals agree on the sign. They span 0.93 eV, or 80% of r²SCAN+rVV10's value.", "lower_product_from_another_start": {"about": "So in r²SCAN+rVV10 the whole adsorbate is at best metastable. The barrier to this wasn't calculated and may be high, and other products may lie lower.", "binding": "It is split into Cl3Hf (bonded to the surface's Co and Si) and Cl (bonded to the surface's Co and Si). Within the adsorbate 1 Hf–Cl bond opened.", "energy_from_the_same_zero_eV": {"r²SCAN+rVV10": -1.61, "rev-vdW-DF2": -1.17, "vdW-DF2": -0.49}}, "in_r²SCAN+rVV10": {"geometry": {"about": "A bond here is a distance within 0.4 Å of the sum of two covalent radii, or 0.3 Å with H.", "binding": "Its Hf is bonded to 1 Co and 2 Si of the surface; 2 of its Cl are each bonded to 1 Si of the surface.", "bonds_to_the_surface": {"adsorbate Hf (which had bonds to 4 Cl) to surface Co": {"ang": [2.63], "bond_index_ICOBI": [0.49]}, "adsorbate Hf (which had bonds to 4 Cl) to surface Si": {"ang": [3.0, 3.0], "bond_index_ICOBI": [0.24, 0.24]}, "adsorbate Cl (which had bonds to 1 Hf) to surface Si": {"ang": [2.33, 2.33], "bond_index_ICOBI": [0.47, 0.47]}}, "height_of_its_lowest_Hf_over_the_outermost_Si_ang": 2.19, "its_most_changed_bonds_free_and_adsorbed_ang": {"Hf–Cl": [[2.3, 2.53], [2.3, 2.528], [2.3, 2.342], [2.3, 2.324]]}, "largest_move_in_the_slab_but_for_H_ang": {"Co": 0.21}, "shortest_distance_to_its_periodic_images_ang": 6.21}, "parts_of_the_energy_eV": {"straining_the_slab": 0.21, "straining_the_adsorbate": 2.15, "between_its_periodic_images_without_the_slab": 0.01, "joining_the_two_in_those_shapes": -3.53}, "rVV10's_term_within_the_whole_eV": -0.6, "bader_charges_e": {"net_on_the_adsorbate's_atoms": -0.36, "at_its_closest_bonds_before_and_after": {"surface Co": [-1.02, -1.15], "adsorbate Hf (which had bonds to 4 Cl)": [2.39, 2.23], "adsorbate Cl (which had bonds to 1 Hf)": [-0.6, -0.68], "surface Si": [0.41, 0.69]}}, "dipole_of_the_free_adsorbate_debye": 0.01, "work_function_clean_and_covered_eV": [5.33, 5.45], "d_band_centre_of_the_clean_site_from_the_fermi_level_eV": {"Co": -1.27}, "vibrations": {"about": "Harmonic and unscaled. The slab is fixed but for atoms bonded to the adsorbate (unless 6.5 or more times as heavy as their partner), so some modes are partly the slab's. The zero-point change is with all of it fixed. The adsorbed list has only modes with over 12% of their kinetic energy on the adsorbate, so it may lack the Co–Hf, Hf–Si and Si–Cl stretching against the surface, in which mostly the slab's lighter atom moves. Modes against the surface are rough, and those under 100 cm⁻¹ aren't listed.", "free_per_cm": [398, 396, 396, 383, 103, 103, 103, 103, 103], "adsorbed_per_cm": [369, 352, 335, 328, 261, 252, 202, 200, 163, 153, 131, 105], "change_of_zero_point_energy_on_adsorption_eV": 0.01}, "other_relaxed_structures": [{"binding": "Its Hf is bonded to 1 Co and 3 Si of the surface; 1 of its Cl is bonded to 1 Si of the surface.", "closest_bonds": ["adsorbate Hf (which had bonds to 4 Cl) to surface Co, 2.71 Å", "adsorbate Cl (which had bonds to 1 Hf) to surface Si, 2.17 Å"], "energy_from_the_same_zero_eV": -1.08}, {"binding": "Its Hf is bonded to 3 Co and 4 Si of the surface; 1 of its Cl is bonded to 1 Co of the surface; 1 of its Cl is bonded to 1 Si of the surface; 1 of its Cl is bonded to 1 Co and 1 Si of the surface.", "closest_bonds": ["adsorbate Hf (which had bonds to 4 Cl) to surface Si, 2.63 Å", "adsorbate Hf (which had bonds to 4 Cl) to surface Co, 2.87 Å"], "energy_from_the_same_zero_eV": -1.06}, {"binding": "Its Hf is bonded to 1 Co and 1 Si of the surface; 2 of its Cl are each bonded to 1 Si of the surface.", "closest_bonds": ["adsorbate Hf (which had bonds to 4 Cl) to surface Si, 2.62 Å", "adsorbate Cl (which had bonds to 1 Hf) to surface Si, 2.23 Å"], "energy_from_the_same_zero_eV": -0.95}], "structure": {"about": "In Å, from the slab's nearest atom, with z along the outward normal.", "cell_ang": [[11.259, 0.0, 0.0], [-5.629, 9.75, 0.0], [0.0, 0.0, 29.0]], "adsorbate": ["Hf 1.56 1.33 2.18", "Cl 2.67 3.60 2.19", "Cl 0.15 -0.77 2.19", "Cl 3.21 0.37 3.52", "Cl -0.26 2.38 3.21"], "nearest_atoms_of_the_slab": ["Si 0.00 0.00 0.00", "Si 1.93 3.35 0.00", "Co 1.87 1.15 -0.42", "Co 0.05 -2.14 -0.80", "Co 3.81 4.37 -0.80", "Si 3.78 0.05 0.09", "Si -1.83 3.29 0.01", "Si 5.70 3.28 -0.05", "Si 1.94 -3.23 -0.05", "Si -1.83 -3.21 -0.14"]}}, "as_the_other_functionals_relaxed_it": {"rev-vdW-DF2": {"lattice_longer_by_percent": 0.8, "bond_from_its_Hf_to_Co_ang": 2.63}, "vdW-DF2": {"lattice_longer_by_percent": 3.1, "binding": "Its Hf is bonded to 1 Co and 2 Si of the surface; 1 of its Cl is bonded to 1 Si of the surface.", "bond_from_its_Hf_to_Co_ang": 2.78}}, "orbital_levels_from_the_vacuum_eV": {"about": "An empty level within 1.2 eV of the vacuum is left out.", "r²SCAN+rVV10": {"free_adsorbate": {"highest_filled": -8.66, "lowest_empty": -2.77}}}, "runs_below": "They are those on the slab with its adsorbate, and any that ran out of memory. The references' had like inputs, and are left out with their warnings. The first steps were stopped after six on purpose, which the DFT code can call a failure.", "run_times": ["relaxations with a learned potential, and not DFT (86 atoms): 22 s on one shared H100.", "search for poses with the learned potential PET-MAD-S 1.6.0 and D3 (86 atoms): 1,293 s on 16 vCPUs (AMD EPYC).", "r²SCAN+rVV10 first steps from several poses in the DFT code, 4 runs (86 atoms): 581 to 1,333 s each on 8 vCPUs (AMD EPYC).", "r²SCAN+rVV10 relaxation, 4 runs (86 atoms): 185 to 838 s each on 8 vCPUs (AMD EPYC).", "r²SCAN+rVV10 forces at displaced structures, for vibrations, in the DFT code (86 atoms): 6,251 s on 8 vCPUs (AMD EPYC).", "r²SCAN+rVV10 single point, 5 runs (86 atoms): 516 to 686 s each on 8 vCPUs (AMD EPYC).", "rev-vdW-DF2 relaxation, 2 runs (86 atoms): 309 to 366 s each on 8 vCPUs (AMD EPYC).", "rev-vdW-DF2 single point, 2 runs (86 atoms): 106 to 111 s each on 8 vCPUs (AMD EPYC, Intel Xeon).", "vdW-DF2 relaxation, 2 runs (86 atoms): 908 to 1,158 s each on 8 vCPUs (AMD EPYC).", "vdW-DF2 single point, 2 runs (86 atoms): 137 to 172 s each on 8 vCPUs (AMD EPYC)."]}